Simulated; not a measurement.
{"formula": "Zr6NbIr5", "space_group": "Cmmm", "property": "Bader charges", "method": {"name": "r²SCAN, with Bader's analysis of the density", "program": "our DFT code", "known_error": "In our tests on over 100 crystals, our DFT code's and VASP's mean charges of an element differed by 0.01 e in the median, and by about 0.3 e at most, in perchlorates, where our DFT code's match a calculation with all the electrons."}, "notes": ["Sites are numbered by element in the order of the structure's list, and are given only where an element's atoms differ by 0.05 e or more.", "A Bader charge is not an oxidation state: in a salt it's usually smaller, and in an alloy it also counts how the atoms share the space.", "Our own script averages the atoms' charges, and gives any maximum of the density on a bond between two like atoms of a non-metal or metalloid to those atoms.", "Electrons between the atoms, as in an electride, count as an atom's unless the density has a maximum there.", "The values leave out spin–orbit coupling."], "structure": {"cell": {"a": 4.63, "b": 13.898, "c": 6.721}, "sites": [["Zr", "4k", 0, 0, 0.2519], ["Zr", "8n", 0, 0.3328, 0.2505], ["Nb", "2b", 0.5, 0, 0], ["Ir", "2c", 0.5, 0, 0.5], ["Ir", "4i", 0, 0.1682, 0], ["Ir", "4j", 0, 0.1682, 0.5]], "relaxed_in": "r²SCAN", "starting_structure": "a calculated one from the Alexandria database"}, "values": {"mean_charges_e": {"Zr": 1.58, "Nb": -0.3, "Ir": -1.83}, "charges_of_unlike_sites_e": {"Zr1": 1.5, "Zr2": 1.61, "Ir1": -1.9, "Ir2": -1.97, "Ir3": -1.66}, "mean_basin_volumes_Å3": {"Zr": 13.1, "Nb": 19.0, "Ir": 23.7}}, "ground_state": {"method": "r²SCAN", "program": "our DFT code", "energy_above_hull_meV_per_atom": 70, "magnetic_order": "none"}, "run_times": {"this_property": ["Our DFT code, r²SCAN single point with Bader charges (12 atoms, 432 k-points): 26 s on 16 vCPUs (Intel Xeon)."]}}